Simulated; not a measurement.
{"formula": "Rb2Mg3S4", "space_group": "Ibam", "property": "spin–orbit splittings at the band edges", "method": {"name": "r²SCAN with spin–orbit coupling", "program": "dft", "known_error": "In our tests on 11 semiconductors with no atom heavier than tellurium, r²SCAN's split-off energies were typically 5% under the measured ones (in Carrier and Wei, arXiv:cond-mat/0403409), while its gaps are usually too narrow, and its spin splittings have had only one test against measurement (Sakano et al., arXiv:1205.3005)."}, "notes": ["The bands, and so the gap, were made self-consistent with spin–orbit coupling, with no atom moved.", "The crystal has an inversion, which with time reversal keeps every level twofold, so no band's spins are split.", "Coordinates of k are in the reciprocal axes of the conventional cell.", "The remaining notes are on the crystal's structure and ground state.", "The gap in r²SCAN+rVV10 is typically 20 to 30% too narrow, by our tests."], "values": {"r²SCAN_gap_without_the_coupling_eV": 3.91, "r²SCAN_gap_with_the_coupling_eV": 3.91, "valence_top_at": "zone-boundary point k = (0, 0, 1)", "conduction_bottom_at": "Γ", "valence_spin_splitting_meV": 0, "valence_spin_splitting_coefficient_α_eV_Å": 0, "conduction_spin_splitting_meV": 0, "conduction_spin_splitting_coefficient_α_eV_Å": 0}, "structure": {"cell": {"a": 5.999, "b": 11.263, "c": 13.771}, "sites": [["Rb", "8j", 0.2365, 0.381, 0], ["Mg", "4a", 0, 0, 0.25], ["Mg", "8g", 0, 0.2768, 0.25], ["S", "16k", 0.2172, 0.1347, 0.1481]], "relaxed_in": "r²SCAN+rVV10", "starting_structure": "a guess, made by putting other elements into another crystal's structure, and relaxing or resizing it with learned potentials"}, "ground_state": {"method": "r²SCAN+rVV10", "program": "dft", "energy_above_hull_meV_per_atom": 0, "magnetic_order": "none"}, "notes_on_the_results": {"notes": ["Without the coupling, neither edge is a threefold level that lies clear of the other bands, so no split-off energy is given."]}, "run_times": {"this_property": ["r²SCAN single point (18 atoms, 24 k-points): 10 s on 4 vCPUs (AMD EPYC).", "r²SCAN single point (18 atoms, 128 k-points): 7 s on 16 vCPUs (AMD EPYC).", "r²SCAN single point with band energies, 2 runs (18 atoms, 24 k-points): 7 s (bands at 24 k-points) and 9 s (bands at 58 k-points) on 16 vCPUs (AMD EPYC).", "r²SCAN single point with band energies (18 atoms, 24 k-points, bands at 11 k-points): 11 s on 4 vCPUs (AMD EPYC).", "r²SCAN+SOC single point with band energies (18 atoms, 24 k-points, with a search for the band edges over many further k-points): 17 s on 16 vCPUs (AMD EPYC).", "Together these used 12 vCPU-minutes."]}}